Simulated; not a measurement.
{"formula": "Ag2In2GeSe6", "space_group": "Cc", "property": "relaxed structure and ground state", "method": {"name": "HSEsol", "program": "dft", "in_general": "The crystal is relaxed with density functional theory in a plane-wave PAW code, using HSEsol, a hybrid of PBEsol with a quarter of exact exchange at short range, with spin. DFT starts from a learned potential's guess (PET-MAD or PET-OMat) where that lies near the starting structure, and from the starting structure too where the guess goes far. A few collinear magnetic orders are tried wherever a moment survives, and the relaxation keeps the starting symmetry unless such an order lowers it. All this is at 0 K, for perfectly ordered crystals, without zero-point energy, spin–orbit coupling, a Hubbard U or long-range dispersion forces. Here r²SCAN relaxes each crystal first and searches its magnetic orders. HSEsol then relaxes it again on a coarser k-mesh, and its energy is corrected to the usual mesh by the change that r²SCAN shows between the two. In HSE06, where we tested it, that leaves an error of about 2 meV per atom in an insulator, and up to 20 in a metal. Where both functionals give a crystal no moments and a gap of over 0.15 eV, and r²SCAN shows that the coarser mesh displaces its structure, that is corrected in the same way.", "caveats": ["HSEsol keeps HSE06's screening length, which HSE06's authors chose partly by its agreement with 13 solids' measured band gaps, and this crystal may have been among them."]}, "structure": {"cell": {"a": 12.717, "b": 7.501, "c": 12.651, "beta": 109.49}, "sites": [["Ag", "4a", 0, 0.0938, 0], ["Ag", "4a", 0.2023, 0.2892, 0.662], ["In", "4a", 0.0194, 0.4062, 0.3077], ["In", "4a", 0.341, 0.0647, 0.0057], ["Ge", "4a", 0.2726, 0.2336, 0.2483], ["Se", "4a", 0.0118, 0.2585, 0.4909], ["Se", "4a", 0.1962, 0.0126, 0.8058], ["Se", "4a", 0.1977, 0.2634, 0.0552], ["Se", "4a", 0.2248, 0.4849, 0.3311], ["Se", "4a", 0.3924, 0.2302, 0.6192], ["Se", "4a", 0.4652, 0.2441, 0.2972]], "relaxed_in": "HSEsol", "starting_structure": "a measured one from the Crystallography Open Database", "before_relaxation": {"space_group": "Cc", "cell": {"a": 12.692, "b": 7.492, "c": 12.644, "beta": 109.5}, "sites": [["Ag", "4a", 0, 0.089, 0], ["Ag", "4a", 0.2027, 0.2947, 0.6597], ["In", "4a", 0.0205, 0.408, 0.3071], ["In", "4a", 0.3399, 0.0632, 0.0055], ["Ge", "4a", 0.2725, 0.2355, 0.2483], ["Se", "4a", 0.0091, 0.2639, 0.4894], ["Se", "4a", 0.1941, 0.0089, 0.8058], ["Se", "4a", 0.1966, 0.2661, 0.0553], ["Se", "4a", 0.2254, 0.4864, 0.3328], ["Se", "4a", 0.3925, 0.23, 0.62], ["Se", "4a", 0.4647, 0.2465, 0.294]]}}, "values": {"volume_Å3_per_atom": 25.86, "density_g_per_cm3": 5.79, "formation_energy_eV_per_atom": -0.464, "band_gap_eV": 1.3, "least_direct_gap_eV": 1.3, "magnetic_order": "none"}, "measured": ["Measured at an unlisted temperature: a = 12.692 Å, b = 7.492 Å, c = 12.644 Å and β = 109.50° (Krykhovets et al., Journal of Alloys and Compounds, 1999; COD 1509808). The relaxed volume is 0.4% larger. In the measured cell, the relaxed fractional coordinates put every atom within 0.05 Å of its measured place."], "notes_on_the_results": {"notes": ["Relaxed Ag₂In₂GeSe₆: space group Cc, 22 atoms in the primitive cell, 25.86 Å³ per atom, 5.79 g/cm³", "Neighbours: Ag1 has 5 Se (4 at 2.65 to 2.74 and 1 at 3.49 Å) [distorted AgSe₅ trigonal bipyramid; 1 more Se at 3.92 Å]. Ag2 has 4 Se (2 at 2.67, 1 at 2.68 and 1 at 2.78 Å) [AgSe₄, with angles of 88 to 122°]. In1 and In2 have 4 Se at 2.59 to 2.62 Å [InSe₄, with angles of 90 to 119°]. Ge has 4 Se (1 at 2.31, 2 at 2.32 and 1 at 2.33 Å) [GeSe₄ tetrahedron, angles 105 to 117°]. Se1 and Se5 have 2 In at 2.60 Å and 2 Ag at 2.65 to 2.70 Å. Se2, Se3 and Se6 have 1 Ge at 2.31 to 2.32 Å, 1 In at 2.59 to 2.62 Å and 1 Ag at 2.69 to 2.78 Å. Se4 has 1 Ge at 2.33 Å, 1 In at 2.60 Å and 2 Ag at 2.67 and 3.49 Å. The shortest In–Ge distance is 3.68 Å, Ag–Ge 3.75 Å, In–In 3.91 Å and Ag–Ag 3.94 Å.", "Formation energy: −0.464 eV per atom, from fcc Ag (space group Fm-3m), tetragonal In (space group I4/mmm), Ge (space group Fd-3m) and trigonal Se (space group P3_121).", "Magnetism: no moments. No lower state with moments came from a search in r²SCAN, or from a start with high spins in HSEsol.", "r²SCAN had relaxed the crystal to 26.87 Å³ per atom.", "Band gap (HSEsol): 1.30 eV, direct, at Γ. On this structure r²SCAN's gap is 0.86 eV, and direct."]}, "run_times": {"this_calculation": ["The learned potential PET-MAD, first guess at the structure, which DFT may not use (22 atoms): 12 s on 4 vCPUs (Intel Xeon).", "r²SCAN single point, 2 runs (22 atoms): 17 s (15 k-points) and 99 s (18 k-points, spin-polarised) on 4 vCPUs.", "r²SCAN single point, 3 runs (22 atoms): from 33 s (64 k-points) to 53 s (120 k-points) on 16 vCPUs, summing to 2.1 min.", "r²SCAN relaxation (22 atoms, 32 k-points, 5 steps): 29 s on 16 vCPUs (AMD EPYC).", "HSEsol single point, 2 runs (22 atoms, 15 k-points): 5.1 to 5.7 min each on 16 vCPUs (AMD EPYC).", "HSEsol single point, 3 runs (22 atoms): from 4.3 min (30 k-points) to 6.1 min (15 k-points, spin-polarised) on 32 vCPUs, summing to 16 min.", "PBEsol+U single point (22 atoms, 4 k-points, spin-polarised): 32 s on 4 vCPUs (Intel Xeon).", "HSEsol relaxation (22 atoms, 15 k-points, 5 steps): 41 min on 16 vCPUs (Intel Xeon).", "r²SCAN single point with band energies, 2 runs (22 atoms, 48 k-points): 27 s (bands at 5 k-points) and 76 s (bands at 87 k-points) on 16 vCPUs (Intel Xeon).", "HSEsol single point with band energies (22 atoms, 30 k-points, bands at 1 k-point): 5.8 min on 32 vCPUs (Intel Xeon).", "Together these used 27 vCPU-hours."]}}